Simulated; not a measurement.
{"step": "cyclo[CH(SiH3)CHCHCHCH]* → (Cp)* + SiH3*", "abbreviations": {"Cp": "cyclopentadienyl, C5H5"}, "face": "Ti₅Si₃(0001)", "about": "Part of a network of reactions for the thermal atomic layer deposition of Ti5Si3 on itself. The slab was cut from the crystal at rev-vdW-DF2's lattice (a = 7.444, c = 5.105 Å), and is 7.7 Å thick, with its lowest 53% of atoms held and Si and Ti outermost. In rev-vdW-DF2 it had the lowest surface energy of 13 endings of 3 low-index faces that aren't polar, each in its smallest cell, at chemical potentials midway between those of the film's equilibria with its two neighbouring solids. It's a magnet in rev-vdW-DF2, with up to 0.3 μB on an atom, and the learned potentials that proposed its structures take no spin. In rev-vdW-DF2's tests of this slab with Cl, CO and an adatom, a finer k-mesh than the energies' moved an energy of adsorption by up to 0.005 eV (0.2%), and more held layers by 0.08 eV (3.8%), where the percentages are of those energies' mean size. The moments lie in the slab's held underside, and the calculated crystal has none. They vary by a few μB a cell with the method and the k-mesh, at little cost in energy. r²SCAN+rVV10 would make the clean slab a stronger magnet, and 10 meV an atom lower than without spin, but that state isn't used.", "method": "Plane-wave PAW DFT in our DFT code. rev-vdW-DF2 made the structures and vibrations, from starts that learned potentials proposed, and r²SCAN+rVV10, optB88-vdW and RPBE are single points on those structures. optB88-vdW is close kin to rev-vdW-DF2, so their agreement shows little, and RPBE has no dispersion, so it binds large fragments too weakly. A star marks what is adsorbed. Each fragment is alone in its cell on a clean face, where a film that grows is crowded and rough. Energies are electronic, with no zero-point energy unless they say so. The slab is Ti54Si36, with its lowest 48 atoms held, in a cell of 1.44 nm² by 25 Å, with a dipole correction. Its k-mesh is 2×2 shifted for structures and 3×3 shifted for energies, which are extrapolated from a Gaussian smearing of 0.2 eV. Each energy had a search for lower electronic states. rev-vdW-DF2's also tested for a magnet, and the other methods have spin only where it found one. Wavenumbers are with the slab held still, so by the reduced mass the stretch of a bond to one of its atoms is too low, by up to about half where that atom is much the lighter. Reactants and products are each at their lowest found, and apart, from runs that aren't among those timed here. For a metal complex that any cycle doses, a whole silane, H2, O2, O3 and N2O, that is only among the forms in which it lands from the gas. Free molecules and solids were relaxed in rev-vdW-DF2 too, in cells and meshes of their own, and each method has one cutoff for them and the slab. Atoms count as bonded within 1.22 times the sum of their covalent radii plus 0.1 Å, and hollows of different stacking aren't told apart.", "search": "The learned potential PET-MAD began 18 scans and 40 guesses with the bonds half made, and refined the lowest, which it also tried at 24 other places. Another learned potential climbed from 32 copies of the lowest tops. DFT tried 2 of the lowest paths, and a lower one may exist. Moves between sites and conformers are taken to be faster than the step. One calculator jumped between all these structures, which is the likely cause of any warning on its trajectory's energy.", "known_errors": ["Against 15 barriers of small molecules on Ru, Rh, Ir and NiAl, derived from measurements (three are those of functionals that match molecular beams, one of them RPBE), the mean absolute error was 0.41 eV (46% of the mean size) in rev-vdW-DF2, 0.50 (55%) in r²SCAN+rVV10, 0.35 (39%) in optB88-vdW and 0.16 (18%) in RPBE. On average rev-vdW-DF2 put the 7 from the gas 0.56 eV (77%) too low, the 5 splittings on the surface 0.29 eV (31%) too low and the 3 recombinations 0.28 eV (22%) too high. In rev-vdW-DF2, 29 differences between them of over 0.2 eV (0.87 on average) were 58% off, and 86% had the right sign. So rev-vdW-DF2 missed our pass mark (0.2 eV and 25%, with differences under 50% off and 85% right in sign). RPBE met it. Trends between faces are barely tested. No measured case had a halogen, a precursor or a large ligand, or was on Mo or a silicide.", "A random 162 steps were searched again on PET-MAD alone, about three times as hard and from another seed. In rev-vdW-DF2 its top was over 0.1 eV lower (about 14% of a typical barrier) in 24, and that much higher in 11. Only 10 of the lower ones were converged saddles that lead to the products, and those were at most 0.5 eV lower.", "As a test of the program alone, VASP made r²SCAN+rVV10 single points on the same structures for 1099 steps of smaller fragments without spin. Its barriers differed from our DFT code's by a mean 0.004 eV (0.6% of their mean size), and by at most 0.03."], "outcome": "On the lowest proposed path DFT found no saddle, and its products relaxed straight back to the reactants. The path may rise further, so the barrier is a lower bound for it. The top is no stationary point: DFT relaxed it with its reacting coordinates held where PET-MAD's path was highest, and with springs on any other bond within the adsorbate that was about to part.", "reaction_energy_eV": {"rev-vdW-DF2": -1.71, "r²SCAN+rVV10": -1.7, "optB88-vdW": -1.6, "RPBE": -1.0, "range": "0.71 eV, 47% of their mean size (0.11 eV without RPBE)", "signs": "agree"}, "in_rev-vdW-DF2": {"apart": {"cyclo[CH(SiH3)CHCHCHCH]*": "Si to 3 Ti; H to 1 Ti (×3)", "(Cp)*": "C to 2 Ti (×2); C to 1 Ti (×3)", "SiH3*": "Si to 3 Ti; H to 1 Ti (×2)"}, "along_the_path": {"before": {"eV_against_the_top_on_the_structures_mesh": -0.03, "parting_Si1–C5_Å": 2.7, "bonded": "Si to 1 Si and 2 Ti; H to 1 Ti (×2); C to 1 Ti (×5)"}, "top": {"eV_against_the_top_on_the_structures_mesh": 0.0, "parting_Si1–C5_Å": 2.39, "bonded": "Si to 1 Si and 3 Ti; H to 1 Ti (×2); C to 1 Ti (×5)"}}, "at_the_top": {"bonds_to_the_slab_Å": {"Si1–Ti(s)": [2.5, 2.5, 3.02], "Si1–Si(s)": [2.67], "H2–Ti(s)": [1.85], "H4–Ti(s)": [1.86], "C5–Ti(s)": [2.4], "C7–Ti(s)": [2.4], "C9–Ti(s)": [2.41], "C11–Ti(s)": [2.41], "C13–Ti(s)": [2.4]}, "own_bonds_Å": {"Si1–H2": 1.65, "Si1–H3": 1.5, "Si1–H4": 1.66, "Si1–C5": 2.39, "C5–C7": 1.44, "C7–C9": 1.41, "C9–C11": 1.43, "C5–C13": 1.44, "C11–C13": 1.41}, "bader_charge_e": -1.09, "bader_charges_e": {"Si1": 1.28, "C5": -0.3, "C7": -0.14, "C9": -0.13, "C11": -0.13, "C13": -0.13}, "work_function_eV": {"clean": 4.54, "with_it": 4.19}, "d_band_centre_of_the_bonded_atoms_when_clean_eV": 0.95, "moment_of_the_cell_μB": {"clean": 2.07, "with_it": 1.04}, "largest_move_of_a_slab_atom_Å": 0.9, "wavenumbers_cm-1": "73 95 98 112 228 234 273 294 324 521 574 582 596 721 727 770 780 793 818 832 877 878 975 993 1047 1054 1109 1230 1301 1322 1368 1381 1384 1403 1406 1425 2114 3087 3144 3149 3157 3162", "structure_Å": "Si1 0.00 0.00 1.73; H2 1.65 0.01 1.64; H3 0.00 0.78 3.01; H4 -1.65 0.01 1.64; C5 0.01 -2.05 2.97; H6 0.02 -1.17 3.62; C7 1.16 -2.90 2.80; H8 2.19 -2.58 2.92; C9 0.70 -4.20 2.56; H10 1.33 -5.07 2.40; C11 -0.73 -4.19 2.56; H12 -1.38 -5.04 2.40; C13 -1.16 -2.87 2.81; H14 -2.19 -2.54 2.92; Ti(s) 0.00 -2.84 0.70; Ti(s) -1.56 -0.08 -0.21; Ti(s) 1.56 -0.08 -0.21; Si(s) 0.00 1.96 -0.08"}}, "notes": ["Another path has a saddle in rev-vdW-DF2, at +0.95 eV from this top.", "In rev-vdW-DF2, r²SCAN+rVV10, optB88-vdW the top lies below the reactants or the products, so the barrier is at least the rise to the higher of those."], "doubts": ["Some of these results are doubtful; see the notes after them."], "notes_on_the_results": {"doubts": ["cyclo[CH(SiH3)CHCHCHCH]* has no spin in r²SCAN+rVV10, which would make the slab a stronger magnet. Its energy includes rev-vdW-DF2's change with spin less the clean slab's, of -0.01 eV.", "cyclo[CH(SiH3)CHCHCHCH]* had the program's warning on its electronic state: unconfirmed state.", "(Cp)* has no spin in r²SCAN+rVV10, which would make the slab a stronger magnet. Its energy includes rev-vdW-DF2's change with spin less the clean slab's, of -0.02 eV.", "(Cp)* had the program's warning on its electronic state: unconfirmed state.", "SiH3* has no spin in r²SCAN+rVV10, which would make the slab a stronger magnet. Its energy includes rev-vdW-DF2's change with spin less the clean slab's, of -0.02 eV.", "SiH3* had the program's warning on its electronic state: unconfirmed state.", "The top moves an atom of the slab by 0.9 Å, so it doesn't simply lie on the face as that was cut.", "The top has no spin in r²SCAN+rVV10, which would make the slab a stronger magnet. Its energy includes rev-vdW-DF2's change with spin less the clean slab's, of -0.02 eV.", "The top had the program's warning on its electronic state: changed order, unconfirmed state.", "On PET-MAD the molecule broke as it landed in 24 of 112 tries, so it probably also has a faster way to split than this one."]}, "run_times": ["a search for a fragment's poses with the learned potential PET-MAD (104 atoms): 2,238 s on 16 vCPUs (Intel Xeon).", "a search for a step's saddles with the learned potential PET-MAD (104 atoms): 2,324 s on 16 vCPUs (AMD EPYC).", "rev-vdW-DF2 search for a saddle and its ends in our DFT code, with the learned potential PET-MAD choosing the steps, 2 runs (104 atoms): 2,108 to 4,229 s each on 16 vCPUs (AMD EPYC).", "rev-vdW-DF2 relaxation of a slab in our DFT code (90 atoms): 360 s on 16 vCPUs (AMD EPYC).", "rev-vdW-DF2 single point on a slab in our DFT code, with a search for lower electronic states, 4 runs (90 to 104 atoms): 38 to 9,352 s each on 16 vCPUs (AMD EPYC, Intel Xeon).", "r²SCAN+rVV10 single point on a slab in our DFT code, with a search for lower electronic states, 2 runs (90 to 104 atoms): 283 to 334 s each on 16 vCPUs (AMD EPYC, Intel Xeon).", "optB88-vdW single point on a slab in our DFT code, with a search for lower electronic states (90 atoms): 889 s on 16 vCPUs (AMD EPYC).", "RPBE single point on a slab in our DFT code, with a search for lower electronic states (90 atoms): 1,175 s on 16 vCPUs (AMD EPYC).", "searches for saddles and their ends with a learned potential, and not DFT (104 atoms): 26 s on one shared H100.", "rev-vdW-DF2 single point on a slab in our DFT code, with a search for lower electronic states (104 atoms): 1,533 s on 32 vCPUs (AMD EPYC).", "optB88-vdW single point on a slab in our DFT code, with a search for lower electronic states (104 atoms): 537 s on 32 vCPUs (AMD EPYC).", "RPBE single point on a slab in our DFT code, with a search for lower electronic states (104 atoms): 1,053 s on 32 vCPUs (Intel Xeon).", "rev-vdW-DF2 force constants of an adsorbate by finite differences in our DFT code, 3 runs (104 atoms): 878 to 2,274 s each on 16 vCPUs (AMD EPYC, Intel Xeon)."]}